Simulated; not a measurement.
{"formula": "CeHf3O8", "space_group": "P1", "property": "electric field gradients and quadrupole couplings", "method": {"name": "r²SCAN", "program": "dft", "known_error": "In our tests on 74 crystals, 83 quadrupole couplings of various elements lay typically 10% from the measured ones, and within 25% four times in five, though small ones can be far off."}, "notes": ["The gradients are for atoms at rest. Vzz is the tensor's principal value of largest size. A coupling is the size of eQVzz/h, for the isotope's tabulated quadrupole moment Q (Stone, IAEA, INDC(NDS)-0833, 2021). A site's number counts its element's sites in the structure's order.", "Spin–orbit coupling is left out, which can move the gradients at and beside Ce and Hf. In our tests it moved some heavy elements' by next to nothing, and Bi's in Bi₂Se₃ by over half.", "The remaining notes are on the crystal's structure and ground state.", "The gap in r²SCAN is typically 20 to 30% too narrow, by our tests.", "With spin–orbit coupling a gap in r²SCAN is usually too narrow, so it needn't be nearer the real one than the gap without."], "caution": "Some of these results are doubtful; see the notes after them.", "values": {"sites": {"Ce": {"Vzz_1e21_V_per_m2": 9.17, "asymmetry": 0.9}, "Hf1": {"Vzz_1e21_V_per_m2": -15.2, "asymmetry": 0.48, "isotope": "177Hf", "quadrupole_coupling_size_MHz": 1235, "highest_NQR_line_MHz": 258}, "Hf2": {"Vzz_1e21_V_per_m2": -11.1, "asymmetry": 0.3, "isotope": "177Hf", "quadrupole_coupling_size_MHz": 907, "highest_NQR_line_MHz": 192}, "Hf3": {"Vzz_1e21_V_per_m2": 17.2, "asymmetry": 0.86, "isotope": "177Hf", "quadrupole_coupling_size_MHz": 1402, "highest_NQR_line_MHz": 276}, "O1": {"Vzz_1e21_V_per_m2": 1.64, "asymmetry": 0.28, "Vzz_axis": "at 87° to its shortest bond (to Hf)", "isotope": "17O", "quadrupole_coupling_size_MHz": 1.01, "highest_NQR_line_MHz": 0.299}, "O2": {"Vzz_1e21_V_per_m2": -1.44, "asymmetry": 0.63, "Vzz_axis": "towards a neighbouring Ce", "isotope": "17O", "quadrupole_coupling_size_MHz": 0.892, "highest_NQR_line_MHz": 0.251}, "O3": {"Vzz_1e21_V_per_m2": 2.08, "asymmetry": 0.55, "Vzz_axis": "at 80° to its shortest bond (to Hf)", "isotope": "17O", "quadrupole_coupling_size_MHz": 1.28, "highest_NQR_line_MHz": 0.366}, "O4": {"Vzz_1e21_V_per_m2": 2.2, "asymmetry": 0.66, "Vzz_axis": "at 63° to its shortest bond (to Hf)", "isotope": "17O", "quadrupole_coupling_size_MHz": 1.36, "highest_NQR_line_MHz": 0.381}, "O5": {"Vzz_1e21_V_per_m2": 1.31, "asymmetry": 0.92, "Vzz_axis": "at 28° to its shortest bond (to Hf)", "isotope": "17O", "quadrupole_coupling_size_MHz": 0.81, "highest_NQR_line_MHz": 0.217}, "O6": {"Vzz_1e21_V_per_m2": -1.63, "asymmetry": 0.88, "Vzz_axis": "at 80° to its shortest bond (to Hf)", "isotope": "17O", "quadrupole_coupling_size_MHz": 1.01, "highest_NQR_line_MHz": 0.272}, "O7": {"Vzz_1e21_V_per_m2": -1.75, "asymmetry": 0.65, "Vzz_axis": "at 87° to its shortest bond (to Hf)", "isotope": "17O", "quadrupole_coupling_size_MHz": 1.08, "highest_NQR_line_MHz": 0.303}, "O8": {"Vzz_1e21_V_per_m2": -2.79, "asymmetry": 0.59, "Vzz_axis": "at 83° to its shortest bond (to Hf)", "isotope": "17O", "quadrupole_coupling_size_MHz": 1.72, "highest_NQR_line_MHz": 0.488}}}, "structure": {"cell": {"a": 5.154, "b": 5.175, "c": 5.311, "alpha": 91.42, "beta": 90.39, "gamma": 91.58}, "sites": [["Ce", "1a", 0, 0, 0], ["Hf", "1a", 0.0246, 0.5139, 0.4563], ["Hf", "1a", 0.4815, 0.5132, 0.9538], ["Hf", "1a", 0.4838, 0.0194, 0.513], ["O", "1a", 0.2192, 0.2694, 0.705], ["O", "1a", 0.244, 0.7559, 0.74], ["O", "1a", 0.2951, 0.7592, 0.2535], ["O", "1a", 0.2996, 0.2706, 0.2233], ["O", "1a", 0.6626, 0.1782, 0.8456], ["O", "1a", 0.7218, 0.6904, 0.6495], ["O", "1a", 0.8116, 0.6293, 0.1434], ["O", "1a", 0.8166, 0.1615, 0.365]], "relaxed_in": "r²SCAN", "starting_structure": "an ordered model of a disordered alloy, made by putting other elements into a structure from the Materials Project or the Crystallography Open Database and relaxing it with the learned potential PET-OMat"}, "ground_state": {"method": "r²SCAN", "program": "dft", "energy_above_hull_meV_per_atom": 56, "magnetic_order": "none"}, "notes_on_the_results": {"notes": ["By Löwdin's projections, O3's p orbital along the axis of Vzz holds 1.65 electrons, and the two across it 1.66 each on average; O4's p orbital along the axis of Vzz holds 1.64 electrons, and the two across it 1.67 each on average; O8's p orbital along the axis of Vzz holds 1.70 electrons, and the two across it 1.62 each on average. These counts move charge from anions to cations, so they compare only between sites with like neighbours, and to about 0.03 electron. In our tests an imbalance of under 0.2 electron followed the gradient poorly.", "Where the asymmetry is near 1, Vzz's sign and axis say little."]}, "run_times": {"this_property": ["r²SCAN single point with electric field gradients (12 atoms, 250 k-points): 13 s on 16 vCPUs (AMD EPYC).", "r²SCAN single point (12 atoms, 250 k-points): 21 s on 16 vCPUs (AMD EPYC).", "Together these used 9.1 vCPU-minutes."]}}